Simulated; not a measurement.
{"formula": "Cd4Te3S", "space_group": "Pmn2_1", "property": "refractive index and optical absorption", "method": {"name": "r²SCAN+rVV10 by independent particles, moved to HSE06's gap, without excitons, local fields, phonons or spin–orbit coupling", "program": "dft", "known_error": "In our tests on 54 crystals with direct gaps over 1.2 eV, it missed the refractive index measured below the gap by 3% on average, while Abbe numbers were about a quarter too high, and absorption near the edge was often only half the measured."}, "notes": ["If p, d or f levels of Te form a band edge, spin–orbit coupling mixes them, which can shrink the spread between polarisations.", "The onsets share the error of HSE06's gap. In our tests on 150 semiconductors to which it gave 1 to 4 eV, HSE06 missed the measured gap by 0.3 eV on average, and was up to about 1 eV too narrow in ionic ones.", "The remaining notes are on the crystal's structure and ground state.", "The gap in r²SCAN+rVV10 is typically 20 to 30% too narrow, by our tests.", "With spin–orbit coupling a gap in r²SCAN+rVV10 is usually too narrow, so it needn't be nearer the real one than the gap without."], "caution": "Some of these results are doubtful; see the notes after them.", "structure": {"cell": {"a": 8.967, "b": 7.758, "c": 7.35}, "sites": [["Cd", "2a", 0, 0.1373, 0], ["Cd", "2a", 0, 0.8262, 0.4629], ["Cd", "4b", 0.2339, 0.6756, 0.0019], ["Te", "2a", 0, 0.1593, 0.6167], ["Te", "4b", 0.248, 0.3298, 0.1184], ["S", "2a", 0, 0.8284, 0.1166]], "relaxed_in": "r²SCAN+rVV10", "starting_structure": "a calculated one from the Alexandria database"}, "values": {"refractive_index_at_long_wavelengths": 2.59, "electronic_permittivity": 6.69, "refractive_index_at_589_nm": 2.86, "refractive_index_at_589_nm_by_polarisation": {"along a": 2.83, "along b": 2.86, "along c": 2.91}, "birefringence_at_long_wavelengths": 0.021, "birefringence_at_589_nm": 0.081, "abbe_number": null, "onset_of_direct_absorption_at_1_per_μm_eV": 1.72, "onset_above_band_gap_eV": 0.08, "onset_of_direct_absorption_at_10_per_μm_eV": 3.07, "direct_absorption_at_589_nm_per_μm": 4.3, "efficiency_of_an_ideal_solar_cell_0.5_μm_thick_by_direct_absorption_percent": 26.9}, "ground_state": {"method": "r²SCAN+rVV10", "program": "dft", "energy_above_hull_meV_per_atom": 14, "magnetic_order": "none"}, "notes_on_the_results": {"notes": ["Every transition is moved up by 0.42 eV, which makes the least direct gap 1.64 eV, as in HSE06. That is also its band gap.", "The transition across r²SCAN+rVV10's least direct gap, at Γ, is allowed: its Kane energy 2|p|²/m is 3.23 eV, as a mean over polarisations (9.7 along a, 0.00 along b and 0.00 along c). Another strong transition lies only 0.10 eV higher, and isn't counted.", "Some polarisation reaches 1 per μm at 1.67 eV, and at 1.79 eV all of them do, a spread of 0.12 eV. By axis, it is first reached at 1.67 eV along a, 1.72 eV along b and 1.79 eV along c.", "Up to 9 eV, the mean ε₂, smoothed, has peaks of 11 at 4.5 eV and 10 at 6.2 eV.", "Light of 589 nm lies above the direct gap, so the index there is the real part of a complex one, which we haven't tested and which can change fast with the wavelength. The mean index rises by 0.0286 from 656 to 486 nm, for an Abbe number of 65.2, which doesn't count, since the crystal absorbs at or near those wavelengths.", "Sunlight (AM1.5G) offers 24.4 mA/cm² above the band gap of 1.64 eV, of which a film 500 nm thick on a mirror, with no reflection at its front, absorbs 21.9. With only the radiative loss of a perfect absorber with that gap, a film's efficiency would be 26.9%.", "Spin–orbit coupling, which is left out, narrows the least direct gap by 0.22 eV, and may move the onsets by as much. The absorption at 589 nm could then be much stronger.", "The remaining notes are on the crystal's structure and ground state.", "The ground state's band edges weren't searched for again with spin–orbit coupling, so its gap with that may be too wide."]}, "run_times": {"this_property": ["HSE06 single point with band energies (16 atoms, 36 k-points, bands at 2 k-points): 44 s on 32 vCPUs (AMD EPYC).", "r²SCAN+rVV10 single point with independent-particle optics, 2 runs (16 atoms, 36 k-points): 77 s (1 k-point for the optics, 27 empty bands) and 17 min (89 empty bands) on 4 vCPUs (AMD EPYC).", "Together these used 96 vCPU-minutes."]}}